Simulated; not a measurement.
{"formula": "CdWF6", "space_group": "C2/m", "property": "relaxed structure and formation energy", "method": {"name": "r²SCAN+U+rVV10 (U = 3 eV on W)", "program": "dft", "known_error": "On oxides and halides with a U in our tests, it missed measured formation enthalpies by 0.03 eV per atom and volumes by 2% on average; but in 131 F-rich crystals, r²SCAN+rVV10, mostly without a U, made every volume smaller than the measured one, by 6% on average. Its competing phases and elements may have used any of our builds. Put on one zero, their energies agreed within 0.13 meV per atom in nine of ten, but about one magnetic run in fifty ended in another state."}, "notes": ["The values with spin–orbit coupling rest on a further run, with no atom moved and the spins started along c. All the others leave it out.", "The hull is built from a list of measured and predicted phases of these elements, in the same method. Most of those were relaxed by a learned potential and then loosely by DFT, which in a few left the potential's cell as it was.", "The energies of the metals with a U, and of O₂, F₂ and Cl₂, each have a shift that is fitted to measured formation enthalpies.", "In our tests on fluorides of Cr and Co, the method favoured the metal's higher valence by about 0.2 eV per metal atom, which bears on the energy above the hull.", "A label such as F1 counts that element's sites, in the structure's order.", "The formation energy is relative to hcp Cd, W's fitted energy and F₂'s fitted energy.", "The formation energy isn't corrected for spin–orbit coupling.", "The magnetic orders were compared without spin–orbit coupling, which is strong on W, and can change which is lowest.", "r²SCAN+U+rVV10 can choose the wrong magnetic order, or give one to a crystal that really has none."], "caution": "Some of these results are doubtful; see the notes after them.", "structure": {"cell": {"a": 5.374, "b": 7.889, "c": 5.326, "beta": 100.45}, "sites": [["Cd", "2a", 0, 0, 0], ["W", "2d", 0, 0.5, 0.5], ["F", "4i", 0.2263, 0, 0.694], ["F", "8j", 0.1997, 0.343, 0.7528]], "relaxed_in": "r²SCAN+U+rVV10 (U = 3 eV on W)", "before_relaxation": {"source": "a calculated one from the Alexandria database", "space_group": "C2/m", "cell": {"a": 5.513, "b": 8.556, "c": 5.478, "beta": 101.52}, "sites": [["Cd", "2a", 0, 0, 0], ["W", "2d", 0, 0.5, 0.5], ["F", "4i", 0.255, 0, 0.7229], ["F", "8j", 0.2187, 0.3502, 0.7363]]}}, "values": {"formation_energy_eV_per_atom": -2.581, "energy_above_hull_meV_per_atom": 29, "band_gap_eV": 2.24, "gap_is_direct": false, "least_direct_gap_eV": 2.26, "density_g_per_cm3": 6.14, "volume_Å3_per_atom": 13.88, "magnetic_order": "ferromagnetic", "kind_of_order_is_decided_in_this_method": false, "net_moment_μB_per_formula_unit": 2.0, "band_gap_with_spin_orbit_eV": 2.24, "dimensions_of_bonding": 2, "is_polar": false, "nearest_neighbours_Å": {"W–F": 1.94, "Cd–F": 2.2}, "neighbours": {"Cd": "6 F (2 at 2.20 and 4 at 2.26 Å) [CdF₆ octahedron, angles 67 to 113°]", "W": "6 F (2 at 1.94 and 4 at 1.99 Å) [WF₆ octahedron, angles 77 to 103°]", "F1": "1 W at 1.94 Å and 1 Cd at 2.20 Å (W–F–Cd 165°)", "F2": "1 W at 1.99 Å and 1 Cd at 2.26 Å (W–F–Cd 107°)"}, "shortest_distances_of_other_pairs_Å": {"Cd–W": 3.42}, "lowest_mixture_of_other_formulas": [{"formula": "CdF2", "space_group": "Fm-3m", "share_of_atoms": 0.375, "formation_energy_eV_per_atom": -2.51, "structure_is_from": "the Materials Project"}, {"formula": "WF3", "space_group": "R-3c", "share_of_atoms": 0.333, "formation_energy_eV_per_atom": -2.501, "structure_is_from": "our own calculations"}, {"formula": "WF6", "space_group": "Pnma", "share_of_atoms": 0.292, "formation_energy_eV_per_atom": -2.804, "structure_is_from": "the Materials Project"}], "energy_above_that_mixture_meV_per_atom": 12}, "notes_on_the_results": {"notes": ["DFT reaches this structure both by itself and after a learned potential has taken the relaxation's first steps. No distortion of lower symmetry was looked for, except any that an order of spins or orbitals brings, so the crystal may be unstable against one.", "Another state ties with parallel spins, which are shown by convention.", "The lowest orders that were compared lie within 1 meV per magnetic atom of each other, so in this method the crystal would order only below about 10 K, if at all, unless other pairs of spins couple more strongly.", "Through its 6 F, Cd shares edges with 2 W, and corners with 2 W. Through its 6 F, W shares edges with 2 Cd, and corners with 2 Cd.", "The strongest bonds, judged by their lengths, form layers, and the shortest contact between those is F–F at 2.73 Å.", "The crystal lies 29 meV per atom above another structure of this formula, one built by analogy with a form of ZnWF₆, in space group R-3. That structure has a formation energy of −2.611 eV per atom and 14.1 Å³ per atom, and is listed with 8 atoms in its primitive cell. On its own mesh of k-points, that structure's gap is 2.1 eV in r²SCAN+U+rVV10 (a full calculation may find another magnetic order, and a gap that differs by about 1 eV).", "The magnetic order is undecided, since the lowest states are too close to rank with confidence.", "The gap depends on the order: in r²SCAN+U+rVV10 and on the same k-points, another state, with opposed spins and no net moment, has a gap that is 0.09 eV wider.", "Occupations of the d shells' natural orbitals, out of 1 for each spin, with U = 3 eV on W: W, majority 0.98, 0.96, 0.28, 0.26, 0.20 and minority 0.26, 0.25, 0.17, 0.13, 0.11.", "The electrons with a U may settle in several states, and this is the lowest that a search found in this cell.", "The band gap is indirect, from Γ to a point near k = (0.43, 0.02, 0.03). Both edges of the gap belong to the majority spin. The least direct gap within one spin lies at Γ. Here k is in the reciprocal axes of the conventional cell.", "The gap in r²SCAN+U+rVV10 may be too narrow, but a U on Mo or W can also open a gap in a crystal that is really a metal."]}, "run_times": {"relaxation_and_ground_state": ["The learned potential PET-MAD, first guess at the structure, which DFT may not use (8 atoms): 12 s on 4 vCPUs (AMD EPYC).", "r²SCAN+U+rVV10 single point, 14 runs: from 8 s (8 atoms, 60 k-points, light settings) to 20 s (8 atoms, 192 k-points, spin-polarised, light settings) on 4 vCPUs (Intel Xeon), summing to 3.1 min.", "r²SCAN+U+rVV10 single point, 5 runs (16 atoms, spin-polarised, light settings): from 5 s (96 k-points) to 12 s (32 k-points) on 16 vCPUs, summing to 34 s.", "r²SCAN+U+rVV10 search for the lowest filling of the orbitals, 3 runs (8 atoms, 3×3×3 k-mesh, spin-polarised, light settings): 10 s to 2.4 min each on 4 vCPUs (Intel Xeon), summing to 3.1 min.", "r²SCAN+U+rVV10 relaxation, 9 runs: from 6 s (8 atoms, 60 k-points, spin-polarised, 7 steps) to 31 s (16 atoms, 224 k-points, spin-polarised, 2 steps) on 16 vCPUs, summing to 2.0 min.", "r²SCAN+U+rVV10 relaxation (8 atoms, 84 k-points, 10 steps): 21 s on 4 vCPUs (Intel Xeon).", "r²SCAN+U+rVV10 single point with band energies, 2 runs (8 atoms, 448 k-points, spin-polarised): 6 s (bands at 20 k-points) and 19 s (bands at 159 k-points) on 16 vCPUs.", "r²SCAN+U+rVV10 single point with band energies (8 atoms, 60 k-points, bands at 17 k-points, spin-polarised): 10 s on 4 vCPUs (Intel Xeon).", "r²SCAN+U+rVV10+SOC single point with band energies (8 atoms, 60 k-points, bands at 17 k-points): 5 s on 16 vCPUs (AMD EPYC).", "Together these used 76 vCPU-minutes."]}}